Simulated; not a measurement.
{"formula": "YO", "space_group": "P-3m1", "property": "relaxed structure and formation energy", "method": {"name": "r²SCAN+rVV10", "program": "dft", "known_error": "On layered crystals in our tests, it missed measured formation enthalpies by 0.08 eV per atom and volumes by 1.9% on average. Its competing phases and elements may have used one too. Put on one zero, their energies agreed within 0.13 meV per atom in nine of ten, but about one magnetic run in fifty ended in another state."}, "notes": ["A learned potential took the relaxation's first steps, and DFT finished it. No distortion of lower symmetry was looked for, except any that an order of spins or orbitals brings, so the crystal may be unstable against one.", "The hull is built from a list of measured and predicted phases of these elements, in the same method. Most of those were relaxed by a learned potential and then loosely by DFT, which in a few left the potential's cell as it was.", "In our tests the cohesive energies of 22 transition metals missed by 0.4 eV per atom on average, and a compound carries its elements' errors in proportion."], "caution": "Some of these results are doubtful; see the notes after them.", "values": {"formation_energy_eV_per_atom": -3.19, "energy_above_hull_meV_per_atom": 78, "cohesive_energy_eV_per_atom": 6.79, "band_gap_eV": 0.83, "gap_is_direct": false, "least_direct_gap_eV": 1.01, "density_g_per_cm3": 4.65, "volume_Å3_per_atom": 18.72, "magnetic_order": "none", "dimensions_of_bonding": 2, "is_polar": false, "nearest_neighbours_Å": {"Y–O": 2.22}, "neighbours": {"Y": "4 O (3 at 2.22 and 1 at 2.33 Å) [YO₄, all to one side, with angles of 75 and 114°]", "O": "4 Y (3 at 2.22 and 1 at 2.33 Å)"}, "shortest_distances_of_other_pairs_Å": {"Y–Y": 3.61}, "lowest_mixture_of_other_formulas": [{"formula": "Y2O3", "space_group": "Ia-3", "share_of_atoms": 0.833, "formation_energy_eV_per_atom": -3.922, "structure_is_from": "the Materials Project"}, {"formula": "Y", "share_of_atoms": 0.167}], "energy_above_that_mixture_meV_per_atom": 78}, "structure": {"cell": {"a": 3.72, "c": 6.246}, "sites": [["Y", "2d", "1/3", "2/3", 0.2323], ["O", "2d", "1/3", "2/3", 0.859]], "relaxed_in": "r²SCAN+rVV10", "before_relaxation": {"source": "a calculated one from the Alexandria database", "space_group": "P-3m1", "cell": {"a": 3.757, "c": 6.291}, "sites": [["Y", "2d", "1/3", "2/3", 0.2333], ["O", "2d", "1/3", "2/3", 0.8571]]}}, "notes_on_the_results": {"notes": ["Through its 4 O, Y shares edges with 3 Y, and corners with 6 Y (Y–O–Y 114°).", "The strongest bonds, judged by their lengths, form layers, and the shortest contact between those is Y–O at 3.91 Å.", "The formation energy is relative to hcp Y (ferromagnetic in r²SCAN+rVV10, unlike the real metal; the moments lower that metal by about 40 meV per Y atom) and O₂ molecules.", "Another structure of this formula, one from the Materials Project in space group P6_3/mmc, lies 143 meV per atom above the crystal.", "No moments survive from a start with parallel spins.", "The band gap is indirect, from L to M. The least direct gap lies at H.", "At its size, the gap in r²SCAN+rVV10 is typically 20 to 40% too narrow, by our tests, and can be under half the real one."]}, "run_times": {"relaxation_and_ground_state": ["The learned potential PET-MAD, first guess at the structure, which DFT may not use (4 atoms): 19 s on 4 vCPUs (AMD EPYC).", "r²SCAN+rVV10 single point, 2 runs (4 atoms): 7 s (600 k-points) and 9 s (144 k-points, spin-polarised) on 4 vCPUs (AMD EPYC).", "r²SCAN+rVV10 relaxation (4 atoms, 288 k-points, 6 steps): 11 s on 4 vCPUs (AMD EPYC).", "r²SCAN+rVV10 single point with band energies, 3 runs (4 atoms, 375 k-points): from 5 s (bands at 21 k-points) to 10 s (bands at 207 k-points) on 4 vCPUs (AMD EPYC), summing to 24 s.", "Together these used 4.7 vCPU-minutes."]}}